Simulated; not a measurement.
{"formula": "K2Pt(NO2)4Cl2", "space_group": "P2_1/c", "property": "Bader charges", "method": {"name": "r²SCAN, with Bader's analysis of the density", "program": "our DFT code", "known_error": "In our tests on over 100 crystals, our DFT code's and VASP's mean charges of an element differed by 0.01 e in the median, and by about 0.3 e at most, in perchlorates, where our DFT code's match a calculation with all the electrons."}, "notes": ["A Bader charge is not an oxidation state: in a salt it's usually smaller, and in an alloy it also counts how the atoms share the space.", "Our own script averages the atoms' charges, and gives any maximum of the density on a bond between two like atoms of a non-metal or metalloid to those atoms.", "The values leave out spin–orbit coupling.", "The remaining notes are on the crystal's structure and ground state.", "A real form can lie above another if it is made at high pressure or temperature. DFT can also misrank two forms, as r²SCAN puts rutile above anatase, and hcp Co above bcc.", "In our tests on compounds of Rh, Ir, Pd, Pt or Au with oxygen or a halogen, the gap in r²SCAN was typically 30 to 50% narrower than HSE06's, which may itself be too wide."], "caution": "The crystal's structure or ground state is in some doubt; see the notes after the results.", "values": {"mean_charges_e": {"K": 0.91, "Pt": 1.17, "N": 0.51, "Cl": -0.47, "O": -0.51}, "mean_basin_volumes_Å3": {"K": 20.6, "Pt": 14.3, "N": 7.6, "Cl": 32.2, "O": 16.0}}, "structure": {"cell": {"a": 7.66, "b": 9.706, "c": 8.693, "beta": 117.67}, "sites": [["K", "4e", 0.3505, 0.0203, 0.7095], ["Pt", "2a", 0, 0, 0], ["N", "4e", 0.1316, -0.0022, 0.2702], ["N", "4e", 0.2006, 0.657, 0.5239], ["Cl", "4e", 0.2318, 0.1643, 0.0168], ["O", "4e", 0.0289, 0.4938, 0.843], ["O", "4e", 0.2026, 0.7412, 0.1066], ["O", "4e", 0.3116, -0.0112, 0.3515], ["O", "4e", 0.3165, 0.64, 0.4649]], "relaxed_in": "r²SCAN", "starting_structure": "a measured one from the Crystallography Open Database"}, "ground_state": {"method": "r²SCAN", "program": "our DFT code", "energy_above_hull_meV_per_atom": 29, "magnetic_order": "none"}, "notes_on_the_results": {"notes": ["The basins leave out 3% of the cell, where the density is under 0.001 electrons per bohr³.", "The remaining notes are on the crystal's structure and ground state.", "The crystal's relaxation moved far from the starting structure.", "Its cell's c ends 8% shorter than in the measured structure from which it began, which is beyond the usual error.", "Started from a learned potential's guess instead, DFT relaxes the crystal into another form, with space group P2_1/c and 16.39 Å³ per atom, which is 17 meV per atom lower.", "Another structure of this formula, one from the Materials Project in space group P2_1/c too but with its atoms arranged differently, lies 17 meV per atom below the crystal."]}, "run_times": {"this_property": ["Our DFT code, r²SCAN single point with Bader charges (34 atoms, 90 k-points): 28 s on 16 vCPUs (AMD EPYC)."]}}